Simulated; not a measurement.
{"formula": "NaMg2V3O10", "space_group": "P-1", "property": "band gap under pressure", "method": {"name": "r²SCAN, from cells of slightly less and more volume with the shape and atoms relaxed, at 0 K", "program": "dft", "known_error": "In our tests of r²SCAN on nine mostly stiff crystals without moments, the gap's dE/d ln V was on average 1.0 eV from the measured one and its dE/dP 7 meV per GPa, though a soft crystal's error per GPa can be many times that."}, "notes": ["The remaining notes are on the crystal's structure and ground state.", "In a chromate or an alkali metal's vanadate, the gap in r²SCAN can be too wide, as four were by 15 to 23% in our tests."], "values": {"gap_slope_with_pressure_meV_per_GPa": 27.3, "gap_slope_with_log_volume_eV": -2.09, "least_direct_gap_slope_with_log_volume_eV": -2.0, "hydrostatic_bulk_modulus_GPa": 76.6}, "structure": {"cell": {"a": 6.735, "b": 6.76, "c": 9.597, "alpha": 104.83, "beta": 100.33, "gamma": 101.78}, "sites": [["Na", "2i", 0.1447, 0.0206, 0.3678], ["Mg", "2i", 0.2559, 0.4302, 0.7049], ["Mg", "2i", 0.2915, 0.8159, 0.9819], ["V", "2i", 0.2685, 0.3375, 0.0455], ["V", "2i", 0.2729, 0.5727, 0.3861], ["V", "2i", 0.3866, 0.9508, 0.6906], ["O", "2i", 0.0224, 0.2406, 0.0411], ["O", "2i", 0.0582, 0.6345, 0.322], ["O", "2i", 0.2231, 0.3963, 0.4764], ["O", "2i", 0.2267, 0.105, 0.6531], ["O", "2i", 0.2734, 0.7568, 0.7558], ["O", "2i", 0.2871, 0.4964, 0.9333], ["O", "2i", 0.371, 0.1318, 0.9871], ["O", "2i", 0.372, 0.9117, 0.2094], ["O", "2i", 0.4038, 0.481, 0.2429], ["O", "2i", 0.4339, 0.8068, 0.5189]], "relaxed_in": "r²SCAN", "starting_structure": "a measured one from the Crystallography Open Database"}, "ground_state": {"method": "r²SCAN", "program": "dft", "energy_above_hull_meV_per_atom": 0, "band_gap_eV": 3.22, "magnetic_order": "none"}, "notes_on_the_results": {"notes": ["With 2% less and more volume (steps of 0.02 in ln V), and the shape and atoms relaxed, the pressure changes by +1.58 and −1.48 GPa, which is a bulk modulus of 76.6 GPa. Each 1% of volume changes a by 0.32%, b by 0.27% and c by 0.36%, and the angles too.", "The r²SCAN gap changes by +41 meV when squeezed and by −43 meV when stretched, so dE/d ln V is −2.09 eV and dE/dP is 27.3 meV per GPa.", "The least direct gap changes by +41 meV when squeezed and by −39 meV when stretched, so its dE/d ln V is −2.00 eV and its dE/dP is 26.1 meV per GPa."]}, "run_times": {"this_property": ["r²SCAN relaxation in a fixed cell, 11 runs (32 atoms, 120 k-points): from 49 s (2 steps) to 4.4 min (5 steps) on 16 vCPUs (Intel Xeon), summing to 19 min.", "r²SCAN single point with band energies, 3 runs (32 atoms, 30 k-points, bands at 78 k-points): 24 to 39 s each on 16 vCPUs (Intel Xeon), summing to 88 s.", "Together these used 5.6 vCPU-hours."]}}